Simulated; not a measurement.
{"property": "migration barrier of a dopant or an impurity", "host": "SiC", "host_structure": "3C", "guest": "Pt", "defect": "interstitial Pt", "charge": 2, "unpaired_electrons": 0, "choice_of_charge": "A rough first look in r²SCAN tried the charges +2, +1 and 0. This one was taken as the lowest of those over part of the gap. It needn't be the stable one at a given Fermi level.", "definition": "The highest point of the lowest path that was found on which the guest can travel without end in at least one direction, counted from the defect's lowest form (a form is a relaxed local minimum), at a fixed charge and spin. As for diffusion in equilibrium, the path needn't pass through that form, though a guest that starts there has to get out of it first. The guest may take a host atom's site while that atom stays beside it (within 3.3 Å for the lowest form, unless the path has a lower one, and about 4.7 Å on the way, or 0.3 Å more in the larger cell). It leaves out the energy to form the defect, and any trapping at others.", "method": "Plane-wave PAW DFT in our DFT code, on the host's r²SCAN lattice, with the supercell fixed and all atoms free. Forms were relaxed from many starts and joined by climbing-image elastic bands, in r²SCAN at 420 eV, in 128 sites with one mean-value k-point. The search then went on from its low forms and hops in 250 sites with one mean-value k-point. In all it took 231 relaxations and 192 bands in r²SCAN. r²SCAN's barrier is from single points on the deciding structures, at 520 eV with 2×2×2 k-points. HSE06's adds to each of those the change from r²SCAN to HSE06 in the 128-site cell, where both relaxed the forms and the bands. HSE06 had no search of its own. The barrier has no spin polarisation. Single points at 420 eV, with the searches' k-points, then tested the lowest form and the highest saddle against r²SCAN's triplet and, if that lay under 2.5 eV above, against a start with opposite spins. Warnings about magnetism can come from those. A charged cell has a uniform background, and no correction, which would nearly cancel in a barrier. There is no zero-point, thermal, spin–orbit or added dispersion term.", "known_errors": "Against measured barriers of interstitials, r²SCAN missed 13 in covalent semiconductors, mostly silicon, by 0.11 eV on average (at worst 0.75 too low); 5 of H, Li and He in TiO₂, SnO₂ and In₂O₃ by 0.42 eV on average (at worst 1.15 too low); and 10 loosely measured ones, most in nitrides, by 0.43 eV on average (at worst 1.15 too low). HSE06 did about as well. None was of a halogen or in HfO₂, ZrO₂ or Al₂O₃, and a measured barrier can include trapping or be along a harder direction. The search can miss a lower form or path. A second one, with other random starts and twice the effort, moved 3 of 97 barriers by over 0.1 eV. VASP, on the same structures, came within 0.02 eV of 18 r²SCAN barriers of closed-shell defects in hosts with a gap, on average, and 0.11 at worst.", "migration_barrier_eV": {"r2SCAN": 2.33, "HSE06": 2.1}, "r2SCAN_barrier_is_for_travel": "in all three dimensions", "directions": {"about": "These are r²SCAN's as relaxed, and those by extent count from form A. Directions and planes are in the conventional cell, and stand for their equivalents, which together may span more dimensions than one path does. All but the lowest had a lighter search, and so are upper bounds.", "r2SCAN_barriers_by_extent_of_travel_eV": {"in all three dimensions": 2.35}, "if_it_never_rests_on_a_host_site": {"r2SCAN_barrier_eV": 1.84, "from_a_form_whose_r2SCAN_energy_is_eV": 0.6, "which_is": "Pt between the sites. Nearest to the guest are 1 C at 1.86 Å, 2 C at 2.17 to 2.18 Å and 2 Si at 2.19 to 2.20 Å."}}, "path": {"about": "Structures and energies here are r²SCAN's as relaxed, before the final single points, and energies count from form A. A letter stands for all of a form's copies by symmetry, and a hop may be taken either way. Up to five of the lowest forms are listed, with those on the path. Other atoms than those named may lie well off their sites.", "forms": {"A": {"r2SCAN_energy_eV": 0.0, "is": "Pt 0.3 Å from a site of C, with a displaced C atom 3.1 Å from it. Nearest to the guest are 4 Si at 2.24 to 2.26 Å and 1 C at 2.30 Å."}, "B": {"r2SCAN_energy_eV": 0.6, "is": "Pt between the sites. Nearest to the guest are 1 C at 1.86 Å, 2 C at 2.17 to 2.18 Å and 2 Si at 2.19 to 2.20 Å."}, "C": {"r2SCAN_energy_eV": 0.84, "is": "Pt 0.4 Å from a site of C, with a displaced C atom 2.1 Å from it. Nearest to the guest are 1 C at 2.07 Å and 4 Si at 2.25 to 2.42 Å."}, "D": {"r2SCAN_energy_eV": 0.98, "is": "Pt between the sites. Nearest to the guest are 2 C at 1.94 to 2.03 Å, 3 Si at 2.16 to 2.35 Å and 2 C at 2.27 to 2.30 Å."}, "E": {"r2SCAN_energy_eV": 1.15, "is": "Pt 0.5 Å from a site of Si, with a displaced Si atom 2.2 Å from it. Nearest to the guest are 3 C at 1.96 to 2.13 Å and 1 Si at 2.25 Å."}}, "hops": [{"hop": 1, "between": ["C", "A"], "largest_moves": "C by 1.0 Å and C by 0.9 Å", "r2SCAN_energies_along_it_eV": [0.84, 1.26, 1.53, 0.57, 0.0]}, {"hop": 2, "between": ["B", "C"], "largest_moves": "C by 2.1 Å and Pt by 1.7 Å", "r2SCAN_energies_along_it_eV": [0.6, 1.84, 2.35, 2.03, 1.85, 1.39, 1.09, 0.87], "is_the_highest": true}, {"hop": 3, "between": ["B", "B"], "largest_moves": "Pt by 0.8 Å", "r2SCAN_energies_along_it_eV": [0.62, 0.94, 1.15, 0.92, 0.62]}, {"hop": 4, "between": ["A", "A"], "largest_moves": "C by 2.0 Å and Pt by 0.4 Å", "r2SCAN_energies_along_it_eV": [0.02, 0.39, 0.98, 1.91, 1.91, 1.19, 0.45, 0.01]}], "a_sequence_of_hops_that_repeats": [1, 2, 3, 2, 1, 4], "at_the_highest_saddle": "Nearest to the guest are 1 C at 2.07 Å, 3 Si at 2.17 to 2.28 Å and 1 C at 2.36 Å."}, "r2SCAN_as_relaxed_by_sites_in_the_supercell_eV": {"128": 2.41, "250": 2.35, "128, for the larger cell's form and saddle": 2.51}, "structures": {"about": "The cells are the host's r²SCAN ones. The atoms are those within 4.5 Å of the guest, in Å from it, as r²SCAN relaxed them. The saddle needn't lie beside the lowest form.", "space_group": "F-43m (216)", "conventional_cell_ang": [[4.356, 0.0, 0.0], [0.0, 4.356, 0.0], [0.0, 0.0, 4.356]], "supercell_ang": [[0.0, 10.891, 10.891], [10.891, 0.0, 10.891], [10.891, 10.891, 0.0]], "lowest_form": ["Pt 0.00 0.00 0.00", "Si 1.12 1.11 -1.59", "Si 1.00 -1.49 1.35", "Si -1.48 1.00 1.36", "Si -1.41 -1.42 -1.04", "C 1.58 1.59 0.47", "C -0.29 2.04 -2.22", "C 2.04 -0.30 -2.22", "C 2.17 2.16 -0.61", "C 1.98 -0.30 2.40", "C -0.29 1.97 2.41", "C -2.43 1.98 0.09", "C 1.99 -2.43 0.09", "C -2.42 -0.22 -2.11", "C -0.21 -2.43 -2.11", "C -2.44 -0.24 2.31", "C -0.23 -2.44 2.31", "Si 0.76 3.06 1.34", "Si 3.07 0.76 1.33", "C -2.44 -2.44 0.10", "Si -1.32 3.06 -1.00", "Si 3.07 -1.33 -1.00", "Si -1.35 0.85 -3.23", "Si 0.86 -1.36 -3.23", "Si 0.85 0.85 3.43", "Si -3.50 0.86 -1.00", "Si 0.87 -3.51 -1.00", "Si -1.32 -1.32 3.39", "Si -3.51 -1.33 1.18", "Si -1.32 -3.51 1.18", "C -0.20 4.11 0.10", "C 4.11 -0.20 0.10", "C -0.22 -0.23 -4.27", "C -0.24 -0.24 4.48"], "highest_saddle": ["Pt 0.00 0.00 0.00", "C -0.99 1.81 0.16", "Si 0.86 -0.75 1.84", "Si -1.82 -0.75 -1.01", "Si 0.63 2.01 -0.87", "C 1.72 -1.59 0.32", "C -0.46 -1.67 -1.94", "C 1.72 0.61 -1.89", "Si -1.46 1.70 1.80", "Si 0.63 -2.74 -0.79", "Si 2.84 -0.48 -0.79", "Si 0.65 -0.51 -3.00", "C -0.45 -1.71 2.61", "C -2.67 -1.68 0.32", "C 1.81 0.58 2.60", "C 1.79 2.80 0.33", "C -2.66 0.54 -1.98", "Si -1.52 -2.74 1.41", "C -2.44 2.58 0.10", "C -0.43 2.88 -2.08", "Si 2.85 1.66 1.40", "C -2.61 0.52 2.56", "Si -1.51 1.67 -3.03", "C -0.43 -3.80 0.32", "C -0.35 2.80 2.68", "C 3.92 0.57 0.32", "Si -3.70 -0.54 1.40", "Si -1.51 -0.57 3.67", "Si 0.71 1.66 3.70", "Si -3.72 1.59 -0.86", "C -0.43 0.56 -4.08", "Si 0.66 3.83 1.43", "Si 2.87 -2.74 1.43", "Si -1.47 3.88 -0.89", "Si -1.55 -2.76 -3.02", "Si 2.84 1.67 -2.98"]}, "warnings_in_any_run_including_those_set_aside": {"cutoff_below_recommended": "The cutoff of 420 eV is below the recommended 500 eV.", "barrier_in_doubt": "The path is highest at an end point, so it has no barrier, to the accuracy of force_tolerance.", "neb_end_point": "The first end point is at least 0.051 eV higher than another geometry on the same side of the energy maximum, so the barrier from this end point is underestimated.", "neb_electronic_states": "The barrier may be based on energies from two different electronic states.", "lost_moment": "An atom or the cell lost its initial magnetic moment."}, "run_times": ["a first look at one charge, with several r²SCAN relaxations side by side, in our DFT code (129 atoms): 281 s on 16 vCPUs (AMD EPYC).", "a stretch of the search, which is many r²SCAN relaxations and elastic bands, in our DFT code, 7 runs (129 to 251 atoms): 4,255 to 7,367 s each on 16 vCPUs (AMD EPYC).", "r²SCAN single point, in our DFT code, 2 runs (129 atoms): 19 s each on 16 vCPUs (AMD EPYC).", "r²SCAN single point, at the higher cutoff and on the finer mesh, in our DFT code, 4 runs (251 atoms): 114 to 127 s each on 16 vCPUs (AMD EPYC).", "relaxations in r²SCAN and then in HSE06, in our DFT code (129 atoms): 93 s on 16 vCPUs (AMD EPYC).", "elastic bands in r²SCAN and then in HSE06, with their ends' relaxations, in our DFT code, 3 runs (129 atoms): 844 to 1,276 s each on 16 vCPUs (AMD EPYC).", "HSE06 single point, in our DFT code (129 atoms): 63 s on 16 vCPUs (AMD EPYC).", "r²SCAN single points that test a closed shell against spin-polarised states, in our DFT code (251 atoms): 321 s on 16 vCPUs (AMD EPYC).", "r²SCAN and HSE06 single points that test a closed shell against spin-polarised states, in our DFT code, 2 runs (129 atoms): 328 to 418 s each on 16 vCPUs (AMD EPYC)."]}